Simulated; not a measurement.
{"formula": "YSi2", "space_group": "I4_1/amd", "property": "shifts of the vibrations at Γ with pressure", "method": {"name": "harmonic modes at Γ, from force constants by perturbation theory in r²SCAN, in cells with 2% less and more volume, with the shape and atoms relaxed", "program": "The DFT code, with our own scripts for the modes and their slopes", "known_error": "In our only test on a metal, Sb, the slope was nearly twice the measured one, while in 14 insulators without moments, half of 62 measured slopes, all under 10 cm⁻¹ per GPa, were met within 0.4."}, "notes": ["A Grüneisen parameter is −d ln ν/d ln V, and a slope is that times the frequency over the bulk modulus, both at zero pressure and 0 K.", "In our tests, two codes' Grüneisen parameters differed by up to 0.15 for lines above 170 cm⁻¹, and mostly by up to 0.4 for those from 90 to 150, and none under 90 was compared. For a line near 90 cm⁻¹ that pressure softens fast, they were −5.9 and −4.4.", "The k-points can move a metal's low modes far: in our tests a denser mesh raised one by half in one metal, and made a large imaginary one real in another."], "caution": "Some of these results are doubtful; see the notes after them.", "structure": {"origin_choice": 2, "cell": {"a": 4.01, "c": 14.324}, "sites": [["Y", "4a", 0, 0.75, 0.125], ["Si", "8e", 0, 0.25, 0.2922]], "relaxed_in": "r²SCAN", "starting_structure": "a calculated one from the Materials Project"}, "values": {"highest_mode_slope_cm-1_per_GPa": 9.6, "highest_mode_gruneisen_parameter": 2.06, "least_gruneisen_parameter_of_modes_from_50_cm-1": 1.23, "modes": [{"frequency_cm-1": 112, "symmetry": "Eg", "allowed_in": "Raman", "gruneisen_parameter": 1.6, "slope_cm-1_per_GPa": 2.0, "kinetic_energy_and_motion": "Y 82%, Si 18%"}, {"frequency_cm-1": 120, "symmetry": "B1g", "allowed_in": "Raman", "gruneisen_parameter": 2.6, "slope_cm-1_per_GPa": 3.4, "kinetic_energy_and_motion": "Y 100%"}, {"frequency_cm-1": 158, "symmetry": "A2u", "allowed_in": "infrared", "gruneisen_parameter": 2.2, "slope_cm-1_per_GPa": 3.8, "kinetic_energy_and_motion": "Si 61%, Y 39%"}, {"frequency_cm-1": 162, "symmetry": "Eu", "allowed_in": "infrared", "gruneisen_parameter": 2.0, "slope_cm-1_per_GPa": 3.5, "kinetic_energy_and_motion": "Si 92%"}, {"frequency_cm-1": 184, "symmetry": "Eg", "allowed_in": "Raman", "gruneisen_parameter": 1.23, "slope_cm-1_per_GPa": 2.5, "kinetic_energy_and_motion": "Si 82%, Y 18%"}, {"frequency_cm-1": 236, "symmetry": "Eu", "allowed_in": "infrared", "gruneisen_parameter": 1.6, "slope_cm-1_per_GPa": 4.1, "kinetic_energy_and_motion": "Si 69%, Y 31%"}, {"frequency_cm-1": 298, "symmetry": "B1g", "allowed_in": "Raman", "gruneisen_parameter": 1.27, "slope_cm-1_per_GPa": 4.1, "kinetic_energy_and_motion": "Si 100%; stretches Si–Si"}, {"frequency_cm-1": 335, "symmetry": "B2u", "allowed_in": "neither Raman nor infrared", "gruneisen_parameter": 2.1, "slope_cm-1_per_GPa": 7.6, "kinetic_energy_and_motion": "Si 100%; stretches Si–Si"}, {"frequency_cm-1": 405, "symmetry": "A1g", "allowed_in": "Raman", "gruneisen_parameter": 1.71, "slope_cm-1_per_GPa": 7.5, "kinetic_energy_and_motion": "Si 100%; stretches Si–Si"}, {"frequency_cm-1": 429, "symmetry": "Eg", "allowed_in": "Raman", "gruneisen_parameter": 2.06, "slope_cm-1_per_GPa": 9.6, "kinetic_energy_and_motion": "Si 100%; stretches Si–Si"}], "bulk_modulus_GPa": 92, "percent_change_of_axes_for_1_percent_of_volume": {"a": 0.37, "c": 0.25}}, "ground_state": {"method": "r²SCAN", "program": "dft", "energy_above_hull_meV_per_atom": 78, "magnetic_order": "none"}, "notes_on_the_results": {"notes": ["In frozen waves, with the same functional and other k-points, the mode nearest to the one at 298 cm⁻¹ lies at 273, so that frequency is doubtful.", "If it's really a metal, free electrons largely hide the infrared lines.", "A separate calculation of its harmonic spectrum, by frozen waves, found no imaginary mode at its own wavevectors.", "The remaining notes are on the crystal's structure and ground state.", "Learned potentials relaxed some other structures of this formula and put them higher, and DFT didn't calculate them, so one may still be lower."]}, "run_times": {"this_property": ["r²SCAN relaxation in a fixed cell, 7 runs (6 atoms, 800 k-points): from 5 s (1 step) to 8 s (3 steps) on 16 vCPUs (AMD EPYC), summing to 44 s.", "r²SCAN DFPT Γ-point phonons with their ground state, 3 runs (6 atoms, 800 k-points): 2.6 to 3.0 min each on 16 vCPUs (AMD EPYC), summing to 8.2 min.", "Together these used 2.4 vCPU-hours."]}}